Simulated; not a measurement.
{"formula": "VMo3", "space_group": "Fm-3m", "property": "Raman spectrum", "method": {"name": "harmonic modes at Γ, from force constants by perturbation theory in r²SCAN", "program": "The DFT code, with our own scripts for the modes and their symmetries", "known_error": "In our tests on 8 metals, half of 23 measured Raman lines were met within 2.1%, but three were 13 to 15% off."}, "notes": ["The lines' areas aren't calculated.", "The k-points can move a metal's low modes far: in our tests a denser mesh raised one by half in one metal, and made a large imaginary one real in another."], "caution": "Some of these results are doubtful; see the notes after them.", "values": {"lines_allowed_by_symmetry": 1, "strongest_line_cm-1": 224, "strongest_line_percent_of_area": null, "strongest_line_efficiency_1e-9_per_cm_per_sr": null, "total_efficiency_1e-9_per_cm_per_sr": null, "lines": [{"frequency_cm-1": 224, "symmetry": "T2g", "kinetic_energy_and_motion": "Mo 100%"}], "optical_modes_by_where_symmetry_allows_them": {"Raman": "T2g", "infrared": "2T1u"}}, "structure": {"cell": {"a": 6.214}, "sites": [["V", "4a", 0, 0, 0], ["Mo", "4b", 0.5, 0.5, 0.5], ["Mo", "8c", 0.25, 0.25, 0.25]], "relaxed_in": "r²SCAN", "starting_structure": "a calculated one from the Open Quantum Materials Database"}, "ground_state": {"method": "r²SCAN", "program": "dft", "energy_above_hull_meV_per_atom": 3, "magnetic_order": "none"}, "notes_on_the_results": {"notes": ["In r²SCAN the crystal has no gap, so any laser would be in resonance.", "A separate calculation of its harmonic spectrum, by frozen waves, found no imaginary mode at its own wavevectors."]}, "run_times": {"this_property": ["r²SCAN DFPT Γ-point phonons with their ground state (4 atoms, 15×15×15 k-mesh): 2.1 min on 16 vCPUs (Intel Xeon)."]}}